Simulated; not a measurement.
{"fragment": "F", "formula": "F", "covered_by": "Cl*, 6 in the cell, or 3.9 a nm²", "face": "TaSi₂(10-12)", "about": "Part of a network of reactions for the thermal atomic layer deposition of TaSi2 on itself. The slab was cut from the crystal at rev-vdW-DF2's lattice (a = 4.800, c = 6.586 Å), and is 7.6 Å thick, with its lowest 52% of atoms held and Si outermost. In rev-vdW-DF2 it had the lowest surface energy of 24 endings of 6 low-index faces that aren't polar, each in its smallest cell, at chemical potentials midway between those of the film's equilibria with its two neighbouring solids. In rev-vdW-DF2's tests of this slab with Cl, CO and an adatom, a finer k-mesh than the energies' moved an energy of adsorption by up to 0.009 eV (0.6%), a wider cell (where the site was the same) by 0.01 eV (0.7%), and more held layers by 0.06 eV (3.8%), where the percentages are of those energies' mean size.", "method": "Plane-wave PAW DFT in our DFT code. rev-vdW-DF2 made the structures and vibrations, from starts that learned potentials proposed, and r²SCAN+rVV10, optB88-vdW and RPBE are single points on those structures. optB88-vdW is close kin to rev-vdW-DF2, so their agreement shows little. RPBE has no dispersion, so it binds large fragments too weakly, to the slab and to each other. A star marks what is adsorbed. Energies are electronic, with no zero-point energy unless they say so. PET-MAD ran with D3 dispersion. The slab is Ta27Si60, with its lowest 45 atoms held, in a cell of 1.53 nm² by 22.5 Å, with a dipole correction. Its k-mesh is 2×2 shifted for structures and 3×3 shifted for energies, which are extrapolated from a Gaussian smearing of 0.2 eV. Each energy had a search for lower electronic states. rev-vdW-DF2's also tested for a magnet, and the other methods have spin only where it found one. In a bond or a structure the slab's atoms are marked (s) and the layer's (l), and z is from the slab's highest atom under the layer alone. Atoms count as bonded within 1.22 times the sum of their covalent radii plus 0.1 Å, and hollows of different stacking aren't told apart. Wavenumbers are with the slab held still, so by the reduced mass the stretch of a bond to one of its atoms is too low, by up to about half where that atom is much the lighter. The layer is held still too, so the stretch of a heavy atom's bond to one of its light atoms can be several times too low. The layer's copies are spectators, and whatever the equation names is added to them. Every structure has that same count, which stay whole on the slab but are arranged anew, and its energy is taken against the layer alone, as its own search arranged it, which needn't be the lowest way. What is added can squeeze the spectators into the rest of a small cell, which can cost more than on a wide face at this coverage. Only a metal atom that is added, bare or in a complex, may bond to spectators, and not if one of its ligands is their like. Any other bond to one counts as another species, and so as another step. Whether such a layer would form, or last at a process's temperature, isn't tested here.", "the_layer_alone_in_rev-vdW-DF2": {"copies_by_their_bonds": {"Cl to 1 Si and 1 Ta": 5, "Cl to 1 Si": 1}}, "known_errors": ["Against 9 binding energies of H, O and small molecules on Ru, Rh and Ir, derived from measurements, the mean absolute error was 0.33 eV (29% of the mean size) in rev-vdW-DF2, 0.49 (43%) in r²SCAN+rVV10, 0.33 (29%) in optB88-vdW and 0.29 (25%) in RPBE. In rev-vdW-DF2, all of them were too strong. RPBE's error is mostly that of NH₃ and two alkanes, which it binds too weakly or not at all. In rev-vdW-DF2, 7 differences between them of over 0.2 eV (0.61 on average) were 25% off, and 100% had the right sign. So rev-vdW-DF2 missed our pass mark (0.2 eV and 25%, with differences under 50% off and 85% right in sign). Trends between faces are barely tested. No measured case had a halogen, a precursor or a large ligand, or was on Mo or a compound.", "That check is of clean faces. Among spectators only two values were checked, water's binding among O on Ru and CO's barrier to burning among O on Rh (with 0.44 of a layer, against the measured 0.5), and the mean absolute error was 0.18 eV (20% of the mean size) in rev-vdW-DF2, 0.33 (37%) in r²SCAN+rVV10, 0.18 (21%) in optB88-vdW and 0.27 (30%) in RPBE. These are too few for a pass.", "A lower arrangement may exist. A fragment that is no step's reactant has seldom had such a start.", "Of 161 random states and tops on covered faces, a search twice as long from another seed found one lower by over 0.1 eV for 29 (18%), by 1.12 eV at most, and only a higher one for 25. It found one for 1 of the 2 that had none.", "In 14 random cases with no spin in the narrower cells, VASP's r²SCAN+rVV10 gave the saddles' heights over their two ends within 0.008 eV of this program's on average (1.0% of their mean size), and 0.04 eV at worst."], "search": "The learned potential PET-MAD relaxed 62 starts, and then 32 changes to the lowest. Another learned potential relaxed the lowest again. DFT relaxed 3 of the proposed structures.", "reaction": "F(g) → F*", "its_energy_eV": {"covered": {"rev-vdW-DF2": -5.34, "r²SCAN+rVV10": -5.28, "optB88-vdW": -5.28, "RPBE": -4.72, "range": "0.62 eV, 12% of their mean size (0.06 eV without RPBE)", "signs": "agree"}, "clean": {"rev-vdW-DF2": -5.09, "r²SCAN+rVV10": -4.93, "optB88-vdW": -5.09, "RPBE": -4.71}}, "rise_from_the_clean_face_eV": {"rev-vdW-DF2": -0.24, "r²SCAN+rVV10": -0.35, "optB88-vdW": -0.19, "RPBE": -0.02, "range": "0.33 eV, 165% of their mean size (0.16 eV without RPBE)", "signs": "too near zero to tell"}, "in_rev-vdW-DF2": {"bonded": "F to 1 Si", "bonded_on_the_clean_face": "F to 1 Si", "bonds_to_the_slab_Å": {"F1–Si(s)": [1.63]}, "bader_charge_e": -0.87, "work_function_eV": {"the_layer_alone": 4.86, "with_it": 4.76}, "to_the_nearest_spectators_Å": ["F1–Cl(l) 3.67", "F1–Cl(l) 4.50", "F1–Cl(l) 4.58"], "structure_Å": "F1 0.00 0.00 1.58; Si(s) -0.29 0.28 0.00; Cl(l) -3.29 1.61 1.42; Cl(l) 4.38 -0.83 1.02; Cl(l) 1.17 -4.39 1.03"}, "run_times": ["a search for a fragment's layers with the learned potential PET-MAD (108 atoms): 3,490 s on 16 vCPUs (AMD EPYC).", "anneals by molecular dynamics, and relaxations with a learned potential, and not DFT (93 atoms): 121 s on one shared H100.", "relaxations with a learned potential, and not DFT, 2 runs (93 to 94 atoms): 1 s each on one shared H100.", "rev-vdW-DF2 relaxation of a slab in our DFT code, 8 runs (93 to 94 atoms): 96 to 309 s each on 16 vCPUs (AMD EPYC, Intel Xeon).", "rev-vdW-DF2 single point on a slab in our DFT code, with a search for lower electronic states, 4 runs (93 to 94 atoms): 31 to 466 s each on 16 vCPUs (AMD EPYC, Intel Xeon).", "a search for a fragment's poses with the learned potential PET-MAD (88 atoms): 52 s on 16 vCPUs (AMD EPYC).", "a search for a fragment's poses among spectators with the learned potential PET-MAD (94 atoms): 218 s on 16 vCPUs (AMD EPYC).", "r²SCAN+rVV10 single point on a slab in our DFT code, with a search for lower electronic states, 2 runs (93 to 94 atoms): 167 to 205 s each on 16 vCPUs (AMD EPYC).", "optB88-vdW single point on a slab in our DFT code, with a search for lower electronic states, 2 runs (93 to 94 atoms): 72 to 135 s each on 16 vCPUs (AMD EPYC).", "RPBE single point on a slab in our DFT code, with a search for lower electronic states, 2 runs (93 to 94 atoms): 71 to 93 s each on 16 vCPUs (AMD EPYC).", "rev-vdW-DF2 force constants of an adsorbate by finite differences in our DFT code (94 atoms): 223 s on 16 vCPUs (Intel Xeon)."]}